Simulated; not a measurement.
{"formula": "NdBi2O4I", "space_group": "P4/mmm", "property": "point defect", "of": {"defect": "I on O's site"}, "method": {"name": "r²SCAN supercell at one k-point, searched from several starting structures in PBEsol, corrected for its size, and set against HSE06's band edges", "program": "VASP 6.6.1, with our DFT code for the band edges and the permittivity, and pydefect 0.10.1 for the correction"}, "notes": ["Charges from +1 to −1 were calculated, in a supercell of 64 atoms whose images lie 11.3 Å apart. There, at one mean-value k-point, away from Γ, VASP relaxed ten defect structures with PBEsol, and then, with r²SCAN, the best at each charge that the defect held. A relaxation stops, often at its first step in the second functional, once it is predicted to gain under 4 meV more in the first or 8 meV in the second, and that gain is counted. One that runs out of steps may have up to 50 meV left. The size correction (after Kumagai and Oba) uses a static permittivity of 17 to 37 by axis.", "The competing phases have Nd only as trivalent, so a real phase with another valence could raise the defect's least cost.", "Only the nearest neighbours are listed, so longer bonds may be left out.", "The remaining notes are on the crystal's structure and ground state.", "Nd is calculated as trivalent, with its 4f electrons held in the core, so their moment and levels are left out. Its PAW file is pslibrary's, regenerated with an added f projector that was set by agreement with VASP.", "The gap in r²SCAN is typically 20 to 30% too narrow, by our tests.", "With spin–orbit coupling a gap in r²SCAN is usually too narrow, so it needn't be nearer the real one than the gap without.", "The ground state's values with spin–orbit coupling are our DFT code's without it, plus the changes that VASP finds in r²SCAN, since our DFT code can't add it with our PAW files that hold 4f electrons in the core."], "caution": "Some of these results are doubtful; see the notes after them.", "structure": {"cell": {"a": 3.978, "c": 9.744}, "sites": [["Nd", "1a", 0, 0, 0], ["Bi", "2h", 0.5, 0.5, 0.2587], ["O", "4i", 0, 0.5, 0.1499], ["I", "1b", 0, 0, 0.5]], "relaxed_in": "r²SCAN", "starting_structure": "a measured one from the Crystallography Open Database"}, "values": {"host_band_gap_eV": 2.04, "stable_charges": null, "transition_levels": [{"charges": "+1/0", "above_valence_band_eV": 2.04, "below_conduction_band_eV": 0.0, "kind": "shallow donor"}], "formation_energy_with_fermi_level_at_valence_band_top_eV": {"+1": 2.93, "0": 4.97}, "formation_energy_with_fermi_level_in_mid_gap_eV": 3.95, "growth_for_these_energies": {"favours_the_defect": "most", "chemical_potentials_from_elements_at_0_K_eV": {"I": -1.06, "O": -2.48}, "in_equilibrium_with": ["elemental Bi", "I₂ gas at 1000 K and 1 bar", "solid NdOI from the Materials Project"]}, "opposite_growth": {"chemical_potentials_from_elements_at_0_K_eV": {"I": -1.06, "O": -1.33}, "in_equilibrium_with": ["I₂ gas at 1000 K and 1 bar", "solid Nd₃Bi₅O₁₂ (structure by analogy)", "solid Bi₅O₇I from the Materials Project"], "adds_to_formation_energy_eV": 1.14}}, "ground_state": {"method": "r²SCAN", "program": "our DFT code", "energy_above_hull_meV_per_atom": 0, "magnetic_order_without_4f_moments": "none"}, "notes_on_the_results": {"notes": ["Aligned by the mean electrostatic potential, HSE06's valence-band top lies 0.35 eV below r²SCAN's, and its conduction-band bottom 0.09 eV above r²SCAN's, whose gap is 1.60 eV with the supercell's settings. These values leave out spin–orbit coupling, which narrows the ground state's gap by 0.34 eV. The 4f electrons of Nd are held in the core, so any band edge, level or trapping that they would bring is left out. Unless it is said below, a deep level stays put while those edges move, so its depth changes by that edge's shift.", "The level (+1/0) is shallow: no deeper state of its electron was found by a search that began in PBEsol, and a hydrogen-like model with a calculated band mass of 0.24 free-electron masses binds it by under 0.01 eV.", "At a charge of +1, it has 2 Bi at 2.76 Å, 4 O at 2.99 Å and 2 Nd at 3.14 Å, where O had 2 Bi at 2.25 Å, 2 Nd at 2.47 Å and 4 O at 2.81 Å, and lies 0.8 Å off the site, and 2 Bi atoms have moved 0.8 Å away from the defect's site.", "At a charge of −1 the extra electrons spread widely from each of the search's usual starting structures that settled in PBEsol, whose conduction band lies too low. So four distorted starting structures were relaxed again at a k-point where that band lies 0.63 eV higher. None gave a settled structure with those electrons localised in the gap. A DX centre isn't ruled out.", "A separate search, for the crystal's doping limits, found this defect lower, with a formation energy at the valence-band top of 2.59 eV at a charge of +2. So which charges are stable isn't settled, nor is any level or energy that this undercuts.", "These numbers aren't settled, and are only for information. The charges that came out stable are +1 and 0.", "I₂ and O₂ are taken as no richer than at 1000 K and 1 bar, and all else is at 0 K. The supercell's shape and volume were held, and the strain around this I reaches its images, so the formation energies may be too high or too low.", "The remaining notes are on the crystal's structure and ground state.", "The ground state's band edges weren't searched for again with spin–orbit coupling, so its gap with that may be too wide."], "on_the_method": {"known_error": "This sort of defect wasn't checked systematically, but donors' levels deeper than 0.1 eV were 0.4 eV from measured ones on average, and anion vacancies' 0.6 eV; formation energies were 0.5 eV off for Schottky and Frenkel pairs, nearly all in halides, and a like calculation of neutral oxygen vacancies was 0.8 eV off."}}, "run_times": {"this_property": ["Our DFT code, r²SCAN single point, 2 runs (8 atoms): 6 s (64 k-points) and 10 s (256 k-points) on 4 vCPUs (Intel Xeon).", "Our DFT code, HSE06 single point with band energies (8 atoms, 64 k-points, bands at 1 k-point): 30 s on 16 vCPUs (Intel Xeon).", "Our DFT code, r²SCAN single point with band energies (8 atoms, 150 k-points, bands at 4 k-points): 7 s on 4 vCPUs (Intel Xeon).", "Our DFT code, r²SCAN DFPT Γ-point phonons, permittivity and Born charges with their ground state (8 atoms, 100 k-points, 400-point k-mesh for the field's response in a reduced basis, 864-point k-mesh for the sum of the electric susceptibility): 2.0 min on 16 vCPUs (AMD EPYC).", "pydefect, finite-size charge corrections, 9 runs: 2 to 3 s each on 4 vCPUs (AMD EPYC), summing to 24 s.", "Its runs, timed or not, include those on the perfect crystal, and any on an element, but not those behind its hull of competing phases."]}}